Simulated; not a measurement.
{"formula": "Hf7TiO16", "space_group": "P1", "property": "pair of antisites", "of": {"defect": "Hf and Ti on each other's sites", "charge": 0}, "method": {"name": "r²SCAN supercell, relaxed in a fixed cell", "program": "dft", "known_error": "It wasn't checked against measurement; in seven tests a larger cell changed it by up to 0.34 eV, and may change it by more where the two atoms aren't neighbours or leave their sites."}, "notes": ["Two nearby atoms of unlike elements, from among Hf and Ti, were exchanged in a supercell of 96 atoms that repeats every 10.1 Å, and all atoms were relaxed in the fixed cell.", "Only the neutral defect was calculated, though in a crystal with a gap a charged one may cost less.", "An element's sites are numbered in the order in which the structure lists them.", "The values leave out spin–orbit coupling.", "The remaining notes are on the crystal's structure and ground state.", "In a wide-gap oxide of Ti, V, Nb, Ta, Mo or W, the gap in r²SCAN is typically 0 to 15% below the measured edge of absorption, by our tests."], "values": {"energy_to_exchange_two_nearby_atoms_eV": -0.13}, "structure": {"cell": {"a": 7.06, "b": 7.124, "c": 7.235, "alpha": 118.87, "beta": 119.17, "gamma": 90.49}, "sites": [["Hf", "1a", 0, 0, 0], ["Hf", "1a", 0.0075, 0.5163, 0.0634], ["Hf", "1a", 0.0269, 0.5351, 0.5632], ["Hf", "1a", 0.4781, 0.4805, 0.4979], ["Hf", "1a", 0.4913, 0.5043, 0.9958], ["Hf", "1a", 0.5164, 0.0303, 0.5565], ["Hf", "1a", 0.9709, 0.9864, 0.4948], ["Ti", "1a", 0.5167, 0.0335, 0.071], ["O", "1a", 0.0901, 0.3517, 0.2545], ["O", "1a", 0.1578, 0.5201, 0.8902], ["O", "1a", 0.1704, 0.915, 0.8098], ["O", "1a", 0.2937, 0.1664, 0.6597], ["O", "1a", 0.3516, 0.706, 0.3921], ["O", "1a", 0.3646, 0.1249, 0.3001], ["O", "1a", 0.3793, 0.6273, 0.7487], ["O", "1a", 0.4819, 0.3355, 0.1593], ["O", "1a", 0.5891, 0.8594, 0.2433], ["O", "1a", 0.6491, 0.0246, 0.9026], ["O", "1a", 0.6568, 0.4096, 0.7998], ["O", "1a", 0.8001, 0.6686, 0.6678], ["O", "1a", 0.8363, 0.2129, 0.3938], ["O", "1a", 0.8638, 0.6293, 0.3029], ["O", "1a", 0.8755, 0.1294, 0.7555], ["O", "1a", 0.9851, 0.8443, 0.1669]], "relaxed_in": "r²SCAN", "starting_structure": "an ordered model of a disordered alloy, made by putting other elements into a structure from the Materials Project or the Crystallography Open Database and relaxing it with the learned potential PET-OMat"}, "ground_state": {"method": "r²SCAN", "program": "dft", "energy_above_hull_meV_per_atom": 38, "magnetic_order": "none"}, "notes_on_the_results": {"notes": ["The cheapest pair is Hf2–Ti (5.00 Å), whose exchange takes −0.13 eV. Since that is below zero, the crystal is lower with some atoms exchanged than in this order.", "The mean distance to the atoms that were nearest to each site goes from 2.09 to 1.97 Å with Ti on Hf2's site (5 O, which end at 1.85 to 2.02 Å) and from 1.99 to 2.10 Å with Hf on Ti's site (5 O).", "The crystal's gap in r²SCAN is 3.46 eV, and the swap leaves no level deep in it, and no free electrons or holes.", "A learned potential (PET-OMat) gave DFT its first guesses, and found no other low minimum by pushing the atoms around this pair, leaving aside any in which it goes back. Also relaxed: another Hf2–Ti (5.00 Å), at the same energy; Hf2–Ti (4.90 Å), at the same energy; Hf2–Ti (5.20 Å), 0.03 eV higher; another Hf2–Ti (5.20 Å), 0.03 eV higher; Hf4–Ti (3.33 Å), 0.10 eV higher; Hf7–Ti (3.35 Å), 0.12 eV higher; Hf6–Ti (3.71 Å), 0.13 eV higher; Hf3–Ti (3.66 Å), 0.13 eV higher; Hf5–Ti (3.53 Å), 0.18 eV higher; Hf3–Ti (3.59 Å), 0.19 eV higher; Hf1–Ti (3.42 Å), 0.20 eV higher; Hf6–Ti (3.52 Å), 0.21 eV higher; and 2 more."]}, "run_times": {"this_property": ["The learned potential PET-OMat, relaxations of a supercell with an antisite pair (96 atoms, 15 defect positions): 63 s on 16 vCPUs (Intel Xeon).", "r²SCAN relaxation in a fixed cell, 14 runs (96 atoms, 8 k-points): from 54 s to 94 s (both of those: 5 steps) on 16 vCPUs (AMD EPYC), summing to 17 min.", "r²SCAN single point, 34 runs: from 31 s (24 atoms, 108 k-points) to 2.7 min (96 atoms, 3×3×3 k-mesh) on 16 vCPUs (AMD EPYC), summing to 58 min.", "r²SCAN single point (24 atoms, 32 k-points): 31 s on 4 vCPUs (AMD EPYC).", "Together these used 20 vCPU-hours.", "Its runs, timed or not, include those on the perfect crystal."]}}